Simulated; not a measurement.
{"subject": "Diffusion of one Pt adatom on Mo(110) under 1.5% of biaxial tension", "series": ["Adatoms on Mo(110) under 1.5% of biaxial tension, in which the adatom changes", "Pt adatoms on Mo(110), under strain, in which the biaxial strain changes"], "substrate": "The cell has Mo₆₄ and one adatom, in 11.05 × 11.05 Å at 109°, and is 22.2 Å high. It was cut from the bcc crystal (a = 3.143 Å in r²SCAN+rVV10), with close-packed rows along x, and its lowest 32 atoms are held. The clean slab was relaxed in each semilocal method, also from one random shake, which found nothing lower by over 0.02 eV. No other reconstruction was tried, whatever the real face does.", "method": {"r²SCAN+rVV10": "Plane-wave PAW in the DFT code, with a cutoff of 570 eV (the middle of a smooth one), 3 × 3 k-points centred on Γ, Gaussian smearing of 0.15 eV extrapolated to zero, and a dipole correction. Sites and saddles were run without spin, unless a test of each found a lower magnetic state. Each site and saddle is converged to 0.03 eV/Å on DFT's own forces, and each saddle's DFT curvature along its path is negative or nearly zero, unless a doubt says otherwise. Forces had an SCF tolerance of 1e-6 eV an atom, which is looser than the default. Each energy had the default, and the program's search for lower electronic states.", "PBEsol": "Converged in the same way at its own lattice constant (-0.4%), with a cutoff of 420 eV. Its points began at r²SCAN+rVV10's, and it had no search of its own for other sites or paths.", "RPBE": "Converged in the same way at its own lattice constant (+1.0%), with a cutoff of 420 eV. Its points began at r²SCAN+rVV10's, and it had no search of its own for other sites or paths.", "search": "The learned potential PET-MAD-S v1.6.0 and then PET-OMat-S v1.0.0, corrected to this case's 11 r²SCAN+rVV10 points, proposed the structures. From 6 unlike places it found 1 site and traced 2 paths between sites, and 2 exchanges with one surface atom, of which DFT followed the lowest if it came within about 0.6 eV of the hops. Every energy here is DFT's, but which sites a saddle joins, and the stability of each point in other directions, rest on that corrected potential. An exchange that DFT didn't follow can still end far below the adatom's lowest site.", "left_out": "The energies have no zero-point or thermal part, and no spin–orbit coupling. The cell is neutral, and the surface has no defects but those named."}, "known_errors": ["No measurement on a strained, capped, alloyed or partly covered metal was compared. Against 87 measured barriers on flat faces, mostly of metals, r²SCAN+rVV10's median error is 26% (0.08 eV), more often too high than too low, which misses our mark of 20%. Between cases that share an adatom or a substrate and differ by over 0.1 eV, it has the right order in 169 of 186 pairs, with a mean error of 47% of the mean difference. The measurements have errors too, and those of different laboratories sometimes differ severalfold. On the 67 that all three have, the median errors are 25% in r²SCAN+rVV10, 26% in PBEsol and 19% in RPBE.", "Against 26 measured adsorption energies of metal atoms, nearly all on metals, r²SCAN+rVV10's median error is 26% (0.53 eV; always guessing the measured median gives 15%), and it binds too strongly in 21. That misses our mark of 10%.", "A harder search from other starts, begun on another potential, was made for 24 random cases of this sort. It changed none of 31 barriers by over 0.03 eV, and 2 more had a value in only one of the searches. Rearranged structures are only met by chance, and it met one over 0.1 eV below the usual search's lowest in 1 of those cases. In one its lowest site was 1.6 eV (20%) higher.", "In 15 random cases on flat metals, two more layers with a finer k-mesh and more vacuum changed barriers by a mean of 0.01 eV (2% of their mean size) and at most 0.03 eV, and adsorption energies by a mean of 0.04 eV (1% or less of their mean size) and at most 0.14 eV. In 1 case the larger cell gave no barrier. In one more the two cells' lowest sites were unlike structures, 2.8 eV apart.", "In 11 random cases on flat metals, a wider cell changed barriers by a mean of 0.01 eV (3% of their mean size) and at most 0.07 eV, and adsorption energies by a mean of 0.04 eV (1% of their mean size) and at most 0.11 eV. In one more the two cells' lowest sites were unlike structures, 1.1 eV apart."], "meanings": "An adsorption energy is from the clean slab and the free atom, and is negative where the atom binds. A barrier for hopping is the highest saddle on the lowest route that was found from the adatom's lowest site to a copy of it, less that site's energy. A structure counts as rearranged, and not as a site, if an atom of the slab has left its place, or if the adatom lies over 2 Å below where it would touch the slab from above (by covalent radii).", "energies_eV": {"barrier for hopping, in the easiest direction": {"r²SCAN+rVV10": 0.57, "PBEsol": 0.579, "RPBE": 0.489}, "adsorption energy": {"r²SCAN+rVV10": -6.71, "PBEsol": -6.946, "RPBE": -5.725}}, "agreement_between_methods": ["The barrier for hopping spans 0.090 eV among these 3 methods, or 16% of their mean size.", "The adsorption energy spans 1.221 eV among these 3 methods, or 19% of their mean size.", "They agree on the sign of each energy that more than one of them gives."], "rates_per_second": {"about": "At 25, 100, 250 and 400 °C, for crossing one copy of that saddle from the site that its barrier counts from, by transition-state theory with no tunnelling or recrossing. Every method takes r²SCAN+rVV10's prefactors, which treat the adatom alone, on a held slab, as a quantum harmonic oscillator. The prefactors haven't been checked against measurements, and an error of 0.1 eV in a barrier changes a rate 49-fold at 25 °C and 5.6-fold at 400 °C.", "hopping, in the easiest direction": {"prefactor": "9.4e11, 9.4e11, 9.4e11, 9.4e11 (from vibrations of 1.0, 2.6 and 4.2 THz at the site, and 2.5 and 4.3 THz across the saddle)", "r²SCAN+rVV10": "2.2e2, 1.9e4, 3.0e6, 5.1e7", "PBEsol": "1.5e2, 1.4e4, 2.5e6, 4.4e7", "RPBE": "5.1e3, 2.3e5, 1.8e7, 2.1e8", "fastest_over_slowest": "33, 16, 7.4, 4.7"}}, "routes_in_r²SCAN+rVV10": {"barrier for hopping, in the easiest direction": "Routes of this height span the whole plane. On the corrected potential one of them has 1 move, of 2.8 Å, and advances by (0.9, -2.6) Å."}, "sites_and_saddles_in_r²SCAN+rVV10": {"lowest site": {"place": "a long bridge (the lattice's own site)", "nearest_neighbours_A": "2 Mo at 2.52, 2 Mo at 2.87", "height_over_the_clean_slab's_outermost_atom_A": 1.85, "most_displaced_atom_of_the_slab": "Mo, by 0.14 Å", "adatom's_Bader_charge_e": -0.83, "adatom's_Hirshfeld_moment_muB": 0.0, "change_in_the_work_function_eV": -0.08, "atoms_around_the_adatom_A": "Pt 0.00 0.00 0.00; Mo 1.00 1.41 -1.83; Mo -0.99 -1.42 -1.83; Mo -1.83 1.29 -1.80; Mo 1.83 -1.30 -1.80; Mo 0.00 0.00 -3.94"}, "saddle of the hop": {"energy_over_the_lowest_site_eV": 0.57, "place": "a short bridge", "nearest_neighbours_A": "2 Mo at 2.46", "height_over_the_clean_slab's_outermost_atom_A": 1.94, "most_displaced_atom_of_the_slab": "Mo, by 0.14 Å", "adatom's_Bader_charge_e": -0.8, "adatom's_Hirshfeld_moment_muB": 0.0, "change_in_the_work_function_eV": -0.05, "adatom's_rough_share_of_the_motion_along_the_path": 0.94, "atoms_around_the_adatom_A": "Pt 0.00 0.00 0.00; Mo -0.51 1.44 -1.93; Mo 0.52 -1.44 -1.93; Mo -2.30 -1.28 -1.89; Mo 2.30 1.28 -1.89; Mo -3.23 1.30 -1.91; Mo 3.23 -1.30 -1.91"}}, "clean_surface": {"work_function_eV": {"r²SCAN+rVV10": 4.68, "PBEsol": 4.66, "RPBE": 4.38}, "top_layer's_d_band_centre_from_the_Fermi_level_eV": {"r²SCAN+rVV10": {"Mo": -0.2}}}, "free_atom": {"moment_muB": {"r²SCAN+rVV10": 2.0, "PBEsol": 2.0, "RPBE": 2.0}, "has_fractional_occupations_in": ["PBEsol"]}, "run_times": ["r²SCAN+rVV10 relaxation of a bulk metal in the DFT code (1 atoms): 9 s on 8 vCPUs (AMD EPYC).", "r²SCAN+rVV10 relaxation of a clean slab (64 atoms): 435 s on 16 vCPUs (AMD EPYC).", "search for sites and paths on the learned potential PET-MAD-S v1.6.0 (65 atoms): 274 s on 8 vCPUs (AMD EPYC).", "r²SCAN+rVV10 single points that steer the search in the DFT code, 3 runs (65 atoms): 13 to 17 s each on one H100.", "search for sites and paths on the learned potential PET-OMat-S v1.0.0, corrected to the DFT points so far, 3 runs (65 atoms): 100 to 194 s each on 8 vCPUs (AMD EPYC).", "r²SCAN+rVV10 points that settle a minimum, and its search for lower states, in the DFT code (65 atoms): 61 s on one H100.", "r²SCAN+rVV10 points that settle a saddle, and its search for lower states, in the DFT code (65 atoms): 67 s on one H100.", "r²SCAN+rVV10 single point of a clean slab, with the search for lower states, in the DFT code (64 atoms): 1,434 s on 16 vCPUs (AMD EPYC).", "r²SCAN+rVV10 states of a free atom in the DFT code (1 atoms): 323 s on 8 vCPUs (AMD EPYC).", "r²SCAN+rVV10 single points for the adatom's vibrations in the DFT code, 2 runs (65 atoms): 26 to 27 s each on one H100.", "PBEsol relaxation of a bulk metal in the DFT code (1 atoms): 7 s on 8 vCPUs (AMD EPYC).", "PBEsol relaxation of a clean slab, 2 runs (64 atoms): 27 to 379 s each on 16 vCPUs (AMD EPYC).", "PBEsol single point of a clean slab, with the search for lower states, in the DFT code (64 atoms): 327 s on 16 vCPUs (AMD EPYC).", "PBEsol states of a free atom in the DFT code (1 atoms): 16 s on 8 vCPUs (AMD EPYC).", "PBEsol points that settle a minimum, and its search for lower states, in the DFT code (65 atoms): 41 s on one H100.", "PBEsol points that settle a saddle, and its search for lower states, in the DFT code (65 atoms): 27 s on one H100.", "RPBE relaxation of a bulk metal in the DFT code (1 atoms): 7 s on 8 vCPUs (AMD EPYC).", "RPBE relaxation of a clean slab, 2 runs (64 atoms): 21 to 336 s each on 16 vCPUs (AMD EPYC).", "RPBE single point of a clean slab, with the search for lower states, in the DFT code (64 atoms): 323 s on 16 vCPUs (AMD EPYC).", "RPBE states of a free atom in the DFT code (1 atoms): 24 s on 8 vCPUs (AMD EPYC).", "RPBE points that settle a minimum, and its search for lower states, in the DFT code (65 atoms): 26 s on one H100.", "RPBE points that settle a saddle, and its search for lower states, in the DFT code (65 atoms): 32 s on one H100."]}